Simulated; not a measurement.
{"formula": "ZnCrSF5", "space_group": "P1", "property": "band gap and magnetic moments under pressure", "method": {"name": "r²SCAN+U (U = 1 eV on Cr), from cells of slightly less and more volume with the shape and atoms relaxed, at 0 K", "program": "dft", "known_error": "In our tests of r²SCAN on nine mostly stiff crystals without moments, the gap's dE/d ln V was on average 1.0 eV from the measured one and its dE/dP 7 meV per GPa, though a soft crystal's error per GPa can be many times that, and those tests say nothing of a magnet's slopes."}, "notes": ["The remaining notes are on the crystal's structure and ground state.", "In our tests on five chlorides and bromides, the gap in r²SCAN with a U was up to 1.5 eV too narrow. We have tested no fluoride, whose gap may be several eV too narrow.", "r²SCAN+U can choose the wrong magnetic order, or give one to a crystal that really has none."], "caution": "The crystal's structure or ground state is in some doubt; see the notes after the results.", "values": {"gap_slope_with_pressure_meV_per_GPa": -93.6, "gap_slope_with_log_volume_eV": 1.83, "least_direct_gap_slope_with_log_volume_eV": 1.24, "log_moment_slope_with_log_volume": 0.01, "hydrostatic_bulk_modulus_GPa": 19.6}, "structure": {"cell": {"a": 6.148, "b": 6.894, "c": 7.156, "alpha": 62.41, "beta": 79.26, "gamma": 95.75}, "sites": [["Zn", "1a", 0, 0, 0], ["Zn", "1a", 0.4246, 0.3697, 0.3742], ["Cr", "1a", 0.9195, 0.4895, -0.0137], ["Cr", "1a", 0.9191, 0.4747, 0.4943], ["S", "1a", 0.2342, 0.0715, 0.3584], ["S", "1a", 0.3343, 0.177, 0.0483], ["F", "1a", 0.2426, 0.5816, 0.3863], ["F", "1a", 0.2197, 0.4447, 0.8927], ["F", "1a", 0.6333, 0.5423, 0.0818], ["F", "1a", 0.5989, 0.3447, 0.5787], ["F", "1a", 0.8579, 0.7472, 0.2931], ["F", "1a", 0.8826, 0.5793, 0.7012], ["F", "1a", 0.8085, 0.1845, 0.0739], ["F", "1a", 1.063, 0.7872, -0.1019], ["F", "1a", 0.9484, 0.3821, 0.2781], ["F", "1a", 0.9916, 0.2019, 0.692]], "relaxed_in": "r²SCAN+U (U = 1 eV on Cr)", "starting_structure": "a calculated one from the Alexandria database"}, "ground_state": {"method": "r²SCAN+U", "program": "dft", "energy_above_hull_meV_per_atom": 175, "band_gap_eV": 1.59, "magnetic_order": "ferrimagnetic"}, "notes_on_the_results": {"notes": ["With 2% less and more volume (steps of 0.02 in ln V), and the shape and atoms relaxed, in the same magnetic order, the pressure changes by +0.41 and −0.37 GPa, which is a bulk modulus of 19.6 GPa. Each 1% of volume changes a by 0.52%, b by 0.13% and c by 0.08%, and the angles too.", "The r²SCAN+U gap changes by −38 meV when squeezed and by +35 meV when stretched, so dE/d ln V is 1.83 eV and dE/dP is −93.6 meV per GPa.", "The least direct gap changes by −27 meV when squeezed and by +22 meV when stretched, so its dE/d ln V is 1.24 eV and its dE/dP is −63.1 meV per GPa.", "The integral of the spin density's size, which is 0.39 μB per atom, changes by −0.02% when squeezed and by +0.02% when stretched, so d ln m/d ln V is 0.01.", "The remaining notes are on the crystal's structure and ground state.", "The crystal's relaxation moved far from the starting structure.", "Its opposed Cr moments are equal, as in an antiferromagnet, and it counts as ferrimagnetic only because no symmetry relates their sites."]}, "run_times": {"this_property": ["r²SCAN+U relaxation in a fixed cell, 9 runs (16 atoms, 150 k-points, spin-polarised): from 77 s (5 steps) to 3.2 min (7 steps) on 16 vCPUs (AMD EPYC), summing to 17 min.", "r²SCAN+U single point with band energies, 3 runs (16 atoms, 150 k-points, bands at 69 k-points, spin-polarised): 40 to 48 s each on 16 vCPUs (AMD EPYC), summing to 2.1 min.", "Together these used 5.2 vCPU-hours."]}}